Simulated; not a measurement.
{"molecule": "RuH(PF3)3", "what": "The cross section and rate for the ionisation of hydridotris(trifluorophosphine)ruthenium by electrons, with its polarisability, in the gas", "formula": "HF9P3Ru", "ligands": {"PF3": "trifluorophosphine"}, "about": "Each species is calculated as one molecule in vacuum, in its lowest form found. Molecules are chosen to fill series, and some have never been made.", "series": ["The ions of MH(PF3)3, in the gas", "The ions of RuHₙ(PF3)3, in the gas", "The ions of RuH(PF3)ₙ, in the gas"], "method": {"structure": "The lowest form found of the neutral, a doublet, from starts that the learned potential OrbMol-v2 proposed. It was relaxed in ωB97X-D3(BJ), in PySCF.", "cross_section": "The binary-encounter-Bethe (BEB) model of Kim and Rudd (Phys. Rev. A 50, 3954), a formula with no fitted constant, on the binding and kinetic energies of Hartree–Fock orbitals from PySCF 2.15.1. Those are in def2-TZVP. The level with the largest share (95%) of the orbital that ωB97X-D3(BJ)'s ion lacks is moved to ωB97M-V's vertical ionisation energy, as is any that lies above that, and the others keep Hartree–Fock's energies, which are often too deep. The rates depend strongly on those levels, so they're rougher than the peak. It's the total over all the ions that a collision gives, but leaves out excitation followed by autoionisation. Orbitals of like energies are listed together. Atoms beyond Ne have that basis uncontracted, and SBKJC core potentials, after Huo and Kim (Chem. Phys. Lett. 319, 576). Ionisation from those cores is left out.", "on_G₀W₀'s_levels": "The same sum, on ωB97X-D3(BJ)'s orbitals in that basis, with their binding energies from PySCF's G₀W₀ (density-fitted, by analytic continuation), and with no level moved. Each estimates a band of the photoelectron spectrum, without spin–orbit coupling, though beyond about 20 eV a real band often breaks up into satellites. Levels that DFT puts deeper than 40 eV only keep DFT's energies, and are marked so. A level's make-up is Löwdin's, in the free atoms' orbitals. Each spin has levels of its own, which only roughly stand for the ion's multiplets.", "dipole_and_polarisability": "ωB97M-V without its VV10 term, in PySCF, with all electrons in x2c-TZVPPall and diffuse functions. The polarisability is the electronic part alone, from the dipole in small static fields."}, "checks_against_measurements": ["On 1 measured peak cross section of a transition metal's compound, BEB on Hartree–Fock's levels is off by 0.30 Å² (2.0%), but that is too few to judge. BEB on G₀W₀'s levels is off by 9.7%.", "The rates, and the cross sections away from the peak, aren't checked.", "On 23 measured first photoelectron bands of transition metals' compounds (mostly closed shells), G₀W₀ is off by a mean of 0.25 eV (2.6%) and at most 0.7 eV, which passes the limit of 5% that was set beforehand. Their deeper levels aren't checked.", "On 16 measured polarisabilities (of hydrides, halides, three metallocenes and OsO4), ωB97M-V is off by a mean of 0.31 Å³ (3.6%), which passes the limit of 6% that was set beforehand, as do its trends. It had no case like this one, so this counts as unchecked."], "vertical_ionisation_energy_eV": {"ωB97M-V": 8.17, "PBE0-D3(BJ)": 8.21, "r²SCAN-D4": 8.11, "B2GP-PLYP-D3(BJ)": 8.31}, "Hartree–Fock_orbitals_[binding_eV,kinetic_eV,electrons]": [[9.4, 50.5, 1, "moved to the ionisation energy"], [11.4, 48.9, 1], [11.6, 38.6, 1], [11.9, 54.9, 3], [12.3, 45.4, 1], [12.6, 58.9, 2], [14.9, 49.7, 2], [15.3, 50.2, 1], [16.0, 46.4, 2], [16.1, 57.0, 1], [18.6, 90.8, 8], [19.0, 88.2, 10], [20.2, 81.6, 12], [21.3, 69.4, 4], [21.9, 69.5, 4], [22.0, 74.8, 10], [25.6, 62.9, 6], [45.0, 104.7, 12], [46.5, 92.6, 6], [60.0, 59.5, 3], [61.6, 59.5, 3], [88.2, 37.1, 2], [717.2, 1013.4, 18]], "BEB_cross_section_Å²": {"10 eV": 0.146, "12 eV": 0.354, "15 eV": 1.3, "20 eV": 3.34, "30 eV": 9.04, "50 eV": 15.5, "70 eV": 18.2, "100 eV": 19.4, "200 eV": 17.6, "500 eV": 11.5, "1000 eV": 7.33}, "its_peak": {"eV": 108, "Å²": 19.5}, "BEB_rate_coefficient_for_Maxwellian_electrons_m³_per_s": {"kT = 2 eV": {"value": 2.6e-16, "with_the_methods'_highest_and_lowest_ionisation_energies": [2.4e-16, 2.6e-16]}, "kT = 3 eV": {"value": 2e-15, "with_the_methods'_highest_and_lowest_ionisation_energies": [1.9e-15, 2e-15]}, "kT = 5 eV": {"value": 1.4e-14, "with_the_methods'_highest_and_lowest_ionisation_energies": [1.4e-14, 1.4e-14]}, "kT = 10 eV": {"value": 9e-14, "with_the_methods'_highest_and_lowest_ionisation_energies": [9e-14, 9.1e-14]}}, "on_G₀W₀'s_levels": {"G₀W₀_levels_[binding_eV,kinetic_eV,electrons,make-up]": [[8.1, 54.2, 1, "42% Ru 4d, 20% P 3p"], [9.8, 54.4, 1, "71% Ru 4d"], [10.0, 53.4, 1, "66% Ru 4d"], [10.1, 59.3, 2, "82% Ru 4d"], [10.5, 59.1, 2, "80% Ru 4d"], [11.1, 42.8, 1, "34% H 1s, 24% Ru 4d"], [11.1, 46.2, 1, "32% Ru 4d, 28% H 1s"], [13.5, 58.8, 2, "38% F 2p, 25% Ru 4d"], [13.8, 59.4, 1, "39% F 2p, 27% Ru 4d"], [13.9, 62.6, 1, "42% Ru 4d, 34% F 2p"], [14.2, 53.6, 2, "37% F 2p, 22% Ru 4d"], [16.0, 92.8, 8, "100% F 2p"], [16.4, 88.7, 8, "96% F 2p"], [16.6, 86.4, 2, "95% F 2p"], [17.5, 81.7, 12, "98% F 2p"], [18.6, 64.7, 4, "75% F 2p"], [19.1, 59.6, 2, "70% F 2p, 20% P 3p"], [19.5, 75.0, 12, "82% F 2p"], [22.7, 62.8, 6, "57% F 2p, 25% P 3s"], [38.4, 105.4, 12, "88% F 2s"], [39.9, 90.0, 6, "75% F 2s"], [53.8, 59.9, 6, "98% Ru 4p", "DFT's"], [77.2, 37.3, 2, "95% Ru 4s", "DFT's"], [675.2, 1012.8, 18, "100% F 1s", "DFT's"]], "BEB_cross_section_Å²": {"10 eV": 0.153, "12 eV": 0.853, "15 eV": 2.21, "20 eV": 5.56, "30 eV": 12.7, "50 eV": 20.0, "70 eV": 22.9, "100 eV": 23.9, "200 eV": 21.2, "500 eV": 13.6, "1000 eV": 8.59}, "its_peak": {"eV": 101, "Å²": 23.9}, "BEB_rate_coefficient_for_Maxwellian_electrons_m³_per_s": {"kT = 2 eV": 4.4e-16, "kT = 3 eV": 3.3e-15, "kT = 5 eV": 2.2e-14, "kT = 10 eV": 1.3e-13}, "agreement": "Its first level, at 8.14 eV, is within 1% of ωB97M-V's vertical ionisation energy. Its peak is 23% above that on Hartree–Fock's levels, and its rate at kT = 3 eV is 67% above theirs."}, "in_ωB97M-V": {"dipole_moment_D": 1.92, "mean_polarisability_Å³": 16.1}, "atoms_in_ωB97X-D3(BJ)_Å": "Ru 0.000 0.000 0.000; H -0.606 -0.210 1.505; F -0.831 -2.993 0.677; P -1.077 -1.835 -0.337; F -0.844 -2.659 -1.649; F -2.642 -1.871 -0.335; F 1.659 -1.068 -2.580; P 0.868 0.168 -2.052; F -0.060 0.381 -3.295; F 1.928 1.271 -2.390; F 3.021 -1.165 0.135; P 1.791 -0.690 0.979; F 1.659 -1.956 1.878; F 2.565 0.217 1.994", "run_times": ["ωB97X-D3(BJ) relaxations of a neutral species, with its vibrations, and its single points in four functionals and with spin–orbit coupling, and its ions at that structure, its Hartree–Fock orbitals and its dipole in small fields, in PySCF (14 atoms): 3,802 s on 16 vCPUs (AMD EPYC).", "ωB97X-D3(BJ) single points of a neutral and its cation, with the neutral's Hartree–Fock orbitals and G0W0 levels, in PySCF (14 atoms): 1,158 s on 16 vCPUs (AMD EPYC)."]}